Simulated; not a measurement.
{"formula": "SrNiZn3", "space_group": "Cmcm", "property": "electric field gradients and quadrupole couplings", "method": {"name": "r²SCAN", "program": "our DFT code", "known_error": "In our tests on 74 crystals, 83 quadrupole couplings of various elements lay typically 10% from the measured ones, and within 25% four times in five, though small ones can be far off."}, "notes": ["The gradients are for atoms at rest. Vzz is the tensor's principal value of largest size. A coupling is the size of eQVzz/h, for the isotope's tabulated quadrupole moment Q (Stone, IAEA, INDC(NDS)-0833, 2021). A site's number counts its element's sites in the structure's order.", "The gradient at Ni is less sure than the known error says. In our repeats of gradients over 0.3 × 10²¹ V/m² that passed our other checks, our DFT code's and VASP's sizes differed by over a quarter at 17 of 48 sites of Ni and 12 of 44 of Ir, against 4% of all others."], "caution": "Some of these results are doubtful; see the notes after them.", "values": {"sites": {"Sr": {"Vzz_1e21_V_per_m2": -5.37, "asymmetry": 0.27, "isotope": "87Sr", "quadrupole_coupling_size_MHz": 39.6, "highest_NQR_line_MHz": 6.56}, "Ni": {"Vzz_1e21_V_per_m2": -4.4, "asymmetry": 0.16, "isotope": "61Ni", "quadrupole_coupling_size_MHz": 17.2, "highest_NQR_line_MHz": 8.66}, "Zn1": {"Vzz_1e21_V_per_m2": -4.39, "asymmetry": 0.47, "Vzz_axis": "along b", "isotope": "67Zn", "quadrupole_coupling_size_MHz": 13.0, "highest_NQR_line_MHz": 3.74}, "Zn2": {"Vzz_1e21_V_per_m2": -6.5, "asymmetry": 0.54, "Vzz_axis": "towards a neighbouring Zn", "isotope": "67Zn", "quadrupole_coupling_size_MHz": 19.2, "highest_NQR_line_MHz": 5.47}}}, "structure": {"cell": {"a": 6.204, "b": 11.453, "c": 5.127}, "sites": [["Sr", "4c", 0, 0.3878, 0.25], ["Ni", "4a", 0, 0, 0], ["Zn", "4c", 0, 0.8096, 0.25], ["Zn", "8g", 0.2124, 0.1382, 0.25]], "relaxed_in": "r²SCAN", "starting_structure": "a calculated one from the Alexandria database"}, "ground_state": {"method": "r²SCAN", "program": "our DFT code", "energy_above_hull_meV_per_atom": 64, "magnetic_order": "none"}, "notes_on_the_results": {"notes": ["At Sr and Ni, a coarser mesh of k-points may change the gradient by up to a quarter, or by 0.04 × 10²¹ V/m² where it is small."]}, "run_times": {"this_property": ["Our DFT code, r²SCAN single point with electric field gradients, 2 runs (10 atoms): 10 s (1,100 k-points) and 29 s (2,200 k-points) on 16 vCPUs (AMD EPYC)."]}}